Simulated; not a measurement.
{"property": "hyperfine couplings of a paramagnetic defect, as ESR and ENDOR would see them", "host": "rutile SnO₂", "formula": "SnO2", "defect": "Pd on a site of Sn", "symbol": "Pd_Sn", "charge": -1, "spin_S": "1/2", "method": "Every coupling is calculated by DFT, and not measured, in the plane-wave PAW program VASP 6.6.1 (a patched build), with the tensors as in Szász, Hornos, Marsman and Gali (Phys. Rev. B 88, 075202). Each is under its method's name: the screened hybrid HSE06; DD-PBE0, an unscreened hybrid with a share of 1/ε∞ = 0.243 of exact exchange (with ε∞ from r²SCAN in our DFT code); the meta-GGA r²SCAN; or the GGA PBEsol. With less exact exchange a trapped carrier tends to spread further. The cell has 120 sites, on r²SCAN's lattice from our DFT code, with one mean-value k-point, a cutoff of 400 eV and the PAW files O, Pd_sv_GW and Sn_d_GW. The starting structure and the spin came from an earlier search over sites, shapes and spins, in r²SCAN and HSE06 in our DFT code. HSE06 relaxed it at that spin, aiming at forces under 0.05 eV/Å. Each method was then made self-consistent at that one structure and spin, from HSE06's orbitals. To show the one k-point's error, which is probably smaller in the hybrids, PBEsol was also run on a 2×2×2 Monkhorst–Pack mesh. The contact term includes VASP's perturbative term for the core's polarisation at O and Pd, which VASP finds with a GGA's potential in every method. It leaves out the frozen core's polarisation at Sn. No quadrupole coupling is given for Pd, as the field gradient there depends too much on the PAW file or on spin–orbit coupling. The calculation is scalar-relativistic, with no spin–orbit coupling, and so has no g shift and no orbital term. It has no vibrations either. Nuclear spins, moments and abundances are from EasySpin's table, after Stone (IAEA INDC(NDS)-0658 and 0650).", "lab_check": "For transition-metal guests' own nuclei, the method missed its check against 28 measured couplings: HSE06's median error in a coupling's size was 39%, with 8 within 30%. DD-PBE0's was 39%, r²SCAN's 51% and PBEsol's 48%. Even the 16 d³ and d⁵ ions of V to Fe, which have little orbital moment, were all too small in size in HSE06, by 30 to 57%. The 5 d⁷ and d⁸ ions of Co, Ni and Cu, whose orbital term is left out, were all too large, by 15 to 216%. For nuclei other than transition-metal guests' own, the method passed its check against 73 measured couplings of 45 centres: HSE06's median error in a coupling's size was 7%, with 65 within 30%. DD-PBE0's was 7%, r²SCAN's 10% and PBEsol's 19%. HSE06's median error in 16 measured quadrupole couplings' sizes was 8%, and 58 of 71 centres had the point group of their source's model. Signs weren't checked, and many of the measured values were read from abstracts or from others' tables. Another 8 measured centres have no finished calculation.", "known_error": "In tests in HSE06 on a few centres, the largest coupling of the atom with the most spin changed by up to 7% in a cell twice as large (5 centres, in SiC, AlN, Si₃N₄ and HfO₂), by up to 3% with a higher cutoff and finer grids (9 centres), and by under 1% when relaxed further (10). In the first two of those tests, weaker couplings changed by up to 11% and 6%. All of those were at the Γ point. For five more centres in smaller cells of InGaZnO₄, In₂O₃ and ZnO, three of them at a mean-value point, the higher cutoff and finer grids changed none by over 4%. In narrower gaps the spin reaches further, and the errors are larger: for Se⁺ in Si, in PBEsol, 512 sites on a mesh changed the nearest Si's coupling by about 20%, and a weaker one by over a factor of two. Each PAW file was tested on a few small radicals or free ions, against all-electron X2C in PySCF in the same functional, with the coupling's operator by our own code. Each isotope below has VASP's error in a for the worst test with s-like spin, and for the worst with pure p or d spin, whose a comes from polarisation alone, where there was such a test. Those errors are percentages of the all-electron HSE06 value, and a positive one lies on the side away from zero. With p or d spin, much of r²SCAN's and PBEsol's difference from HSE06 in a is this error in the core's treatment, so b and the atoms' spins compare the functionals more fairly. The field gradients weren't tested in that way. Quadrupole couplings of B, Zn, Ga, Ge and In may be somewhat off. Searching 47 defects again, with three times the random moves, found a state that was over 0.1 eV lower at 5 of their 154 stable charges (3%), all in oxides.", "definitions": "Couplings are for H = S·A·I, with the state's whole spin S, and include the sign of the isotope's magnetic moment. The isotropic part a is the contact term. The axial part b is half of the dipolar principal value of largest size, so an axial tensor has a + 2b along its axis and a − b across it. At g = 2, 28.0 MHz splits a line by 1 mT. Vzz is the electric field gradient's principal value of largest size, and η is |Vxx − Vyy|/|Vzz|. In the methods other than HSE06, b and Vzz are from the principal values whose axes lie nearest to HSE06's. An atom's spin is the net spin, in electrons, of all the space that is nearer to it than to any other atom, so a vacancy's is shared among its neighbours. The parts by angular momentum are those within its PAW sphere, which misses much of a diffuse orbital and can take in some of a neighbour's. Places are in Å from the defect's middle. They and the axes are in the Cartesian frame of the primitive cell below. A small v is a vacancy.", "notes": ["Spin lies in the d shell of Pd. Except in high-spin d⁵ and octahedral d³, the missing orbital term can change its couplings by up to a factor of three, or even their sign."], "structure_in_HSE06": {"in_words": "One Pd lies on a 6-fold site of Sn, with 6 O at 2.03 to 2.19 Å.", "atoms_as_element_x_y_z_spin": ["Pd 0.00 0.00 0.00 0.65", "O -1.44 -1.44 0.00 0.01", "O 1.44 1.44 0.00 0.01", "O -0.90 0.90 1.60 0.02", "O 0.90 -0.90 -1.60 0.02", "O -0.97 0.97 -1.71 0.12", "O 0.97 -0.97 1.71 0.12"]}, "spin_on_all_atoms_by_element": {"HSE06": {"O": 0.33, "Pd": 0.65, "Sn": 0.01}, "DD-PBE0": {"O": 0.33, "Pd": 0.65, "Sn": 0.01}, "r²SCAN": {"O": 0.34, "Pd": 0.64, "Sn": 0.02}, "PBEsol": {"O": 0.41, "Pd": 0.52, "Sn": 0.06}, "PBEsol on the mesh": {"O": 0.42, "Pd": 0.52, "Sn": 0.06}}, "isotopes": {"¹⁰⁵Pd": {"I": "5/2", "γ/2π_MHz/T": -1.959, "Q_barn": 0.66, "natural_abundance_percent": 22.33, "tests_on_radicals": {"with pure d spin": {"all_electron_a_in_HSE06_MHz": 134, "VASP's_error_percent": {"HSE06": 2, "r²SCAN": 11, "PBEsol": 0}}}}, "¹⁷O": {"I": "5/2", "γ/2π_MHz/T": -5.774, "Q_barn": -0.0256, "natural_abundance_percent": 0.038, "tests_on_radicals": {"with s-like spin": {"all_electron_a_in_HSE06_MHz": -275, "VASP's_error_percent": {"HSE06": 3, "r²SCAN": 15, "PBEsol": 6}}, "with pure p spin": {"all_electron_a_in_HSE06_MHz": -58.8, "VASP's_error_percent": {"HSE06": 5, "r²SCAN": 69, "PBEsol": 19}}, "VASP's_error_in_b_in_HSE06_percent": 2}}, "¹¹⁹Sn": {"I": "1/2", "γ/2π_MHz/T": -15.966, "natural_abundance_percent": 8.59, "tests_on_radicals": {"with s-like spin": {"all_electron_a_in_HSE06_MHz": -4108, "VASP's_error_percent": {"HSE06": -2, "r²SCAN": -3, "PBEsol": 4}}, "with pure p spin": {"all_electron_a_in_HSE06_MHz": -1134, "VASP's_error_percent": {"HSE06": -9, "r²SCAN": -22, "PBEsol": 8}}, "VASP's_error_in_b_in_HSE06_percent": 0}}}, "about_the_shells": "No symmetry was imposed on the runs. The approximate point group has those of the crystal's operations that keep the nearby atoms within 0.07 Å (0.2 Å in a flexible network, if its bonds match), and the main spins and their couplings within 15%, in HSE06 or on a mesh if one was run. Spins and tensors are averaged over it, since the supercell and its k-point often have less symmetry than the defect. Where they split like nuclei by more than that, the group found is too low. A shell is the nuclei of one element that lie about as far from the defect's middle and whose principal values match within about 5% of the largest, by symmetry or by chance. Its values are their mean, and its place, neighbours and axis are those of one of them. Only the defect's own atoms, those with the most spin and the most strongly coupled are given, and none that lies nearly as close to the defect's image in the next cell. The values are for one frozen structure, whose spin can be gathered on fewer atoms than ESR finds. A real centre that hops or tunnels between like distortions shows their average, and one on another of the host's sites may differ.", "approximate_point_group": "C2h", "shells": [{"nucleus": "¹⁰⁵Pd", "count": 1, "role": "the defect's own and the one with the most spin in HSE06", "place_Å": "0.00 0.00 0.00", "neighbours": "6 O at 2.03 to 2.19 Å", "spin_on_each_atom": {"HSE06": 0.654, "DD-PBE0": 0.653, "r²SCAN": 0.64, "PBEsol": 0.524, "PBEsol on the mesh": 0.518}, "spin_in_its_sphere_in_HSE06": {"p": -0.003, "d": 0.655}, "isotropic_a_MHz": {"HSE06": 79.1, "DD-PBE0": 79.7, "r²SCAN": 91.7, "PBEsol": 43.3, "PBEsol on the mesh": 38.4}, "core's_part_of_a_in_HSE06_MHz": 24.9, "axial_b_MHz": {"HSE06": -39.8, "DD-PBE0": -39.8, "r²SCAN": -36.3, "PBEsol": -33.2, "PBEsol on the mesh": -32.6}, "principal_values_in_HSE06_MHz": [121, 116, -0.53], "axis_of_b_in_HSE06": "0.50 -0.50 0.71"}, {"nucleus": "¹⁷O", "count": 2, "place_Å": "0.97 -0.97 1.71", "from_the_nearest_atom_with_the_most_spin_Å": 2.19, "neighbours": "2 Sn at 1.99 to 2.00 Å and 1 Pd at 2.19 Å", "spin_on_each_atom": {"HSE06": 0.124, "DD-PBE0": 0.124, "r²SCAN": 0.128, "PBEsol": 0.128, "PBEsol on the mesh": 0.127}, "spin_in_its_sphere_in_HSE06": {"s": 0.012, "p": 0.1}, "isotropic_a_MHz": {"HSE06": -95.8, "DD-PBE0": -95.7, "r²SCAN": -98.9, "PBEsol": -70.2, "PBEsol on the mesh": -78.3}, "core's_part_of_a_in_HSE06_MHz": 15.6, "axial_b_MHz": {"HSE06": -19.9, "DD-PBE0": -19.9, "r²SCAN": -20.3, "PBEsol": -19.4, "PBEsol on the mesh": -19.0}, "principal_values_in_HSE06_MHz": [-136, -76.1, -75.7], "axis_of_b_in_HSE06": "0.37 -0.37 0.85", "quadrupole_coupling_eQVzz/h_MHz": {"HSE06": 6.67, "DD-PBE0": 6.65, "r²SCAN": 6.44, "PBEsol": 6.86, "PBEsol on the mesh": 6.85}, "η_in_HSE06": 0.53}, {"nucleus": "¹¹⁹Sn", "count": 2, "place_Å": "0.02 -0.02 3.19", "from_the_nearest_atom_with_the_most_spin_Å": 3.19, "neighbours": "6 O at 2.00 to 2.08 Å", "spin_on_each_atom": {"HSE06": 0.002, "DD-PBE0": 0.002, "r²SCAN": 0.002, "PBEsol": 0.003, "PBEsol on the mesh": 0.003}, "spin_in_its_sphere_in_HSE06": {"s": -0.002, "p": 0.002}, "isotropic_a_MHz": {"HSE06": 92.1, "DD-PBE0": 91.4, "r²SCAN": 99.8, "PBEsol": 58.1, "PBEsol on the mesh": 39.8}, "axial_b_MHz": {"HSE06": -5.7, "DD-PBE0": -5.73, "r²SCAN": -6.5, "PBEsol": -7.38, "PBEsol on the mesh": -6.56}, "principal_values_in_HSE06_MHz": [97.8, 97.8, 80.7], "axis_of_b_in_HSE06": "0.70 -0.70 0.09"}, {"nucleus": "¹¹⁹Sn", "count": 2, "caution": "Some of these results are doubtful; see the notes after them.", "place_Å": "2.37 -2.37 1.62", "from_the_nearest_atom_with_the_most_spin_Å": 3.72, "neighbours": "6 O at 1.99 to 2.08 Å", "spin_on_each_atom": {"HSE06": 0.003, "DD-PBE0": 0.003, "r²SCAN": 0.003, "PBEsol": 0.003, "PBEsol on the mesh": 0.004}, "spin_in_its_sphere_in_HSE06": {"s": 0.001, "p": 0.001, "d": 0.002, "f": 0.001}, "isotropic_a_MHz": {"HSE06": -55.8, "DD-PBE0": -56.0, "r²SCAN": -84.4, "PBEsol": -16.1, "PBEsol on the mesh": -146}, "axial_b_MHz": {"HSE06": -5.39, "DD-PBE0": -5.41, "r²SCAN": -5.6, "PBEsol": -6.55, "PBEsol on the mesh": -5.78}, "principal_values_in_HSE06_MHz": [-66.6, -51.0, -49.8], "axis_of_b_in_HSE06": "0.62 -0.62 -0.49", "notes_on_the_results": {"caution": ["Between the one k-point and the mesh, PBEsol differs by over a third in this shell's largest hyperfine coupling, so every method is rough there."]}}, {"nucleus": "¹¹⁹Sn", "count": 4, "place_Å": "2.35 2.35 -1.60", "from_the_nearest_atom_with_the_most_spin_Å": 3.69, "neighbours": "6 O at 2.05 to 2.08 Å", "spin_on_each_atom": {"HSE06": 0.001, "DD-PBE0": 0.001, "r²SCAN": 0.001, "PBEsol": 0.003, "PBEsol on the mesh": 0.003}, "spin_in_its_sphere_in_HSE06": {"s": 0.001}, "isotropic_a_MHz": {"PBEsol": -217, "PBEsol on the mesh": -166}, "axial_b_MHz": {"HSE06": -1.31, "DD-PBE0": -1.31, "r²SCAN": -1.34, "PBEsol": -1.81, "PBEsol on the mesh": -1.62}, "principal_values_in_HSE06_MHz": [-35.1, -31.4, -30.9], "axis_of_b_in_HSE06": "-0.34 -0.30 0.89"}, {"nucleus": "¹⁷O", "count": 2, "place_Å": "-0.90 0.90 1.60", "from_the_nearest_atom_with_the_most_spin_Å": 2.04, "neighbours": "1 Pd at 2.04 Å and 2 Sn at 2.05 Å", "spin_on_each_atom": {"HSE06": 0.017, "DD-PBE0": 0.017, "r²SCAN": 0.014, "PBEsol": 0.015, "PBEsol on the mesh": 0.017}, "spin_in_its_sphere_in_HSE06": {"s": 0.002, "p": 0.013}, "isotropic_a_MHz": {"HSE06": -20.8, "DD-PBE0": -20.9, "r²SCAN": -22.3, "PBEsol": -23.6, "PBEsol on the mesh": -19.3}, "core's_part_of_a_in_HSE06_MHz": 1.97, "axial_b_MHz": {"HSE06": -3.43, "DD-PBE0": -3.43, "r²SCAN": -2.87, "PBEsol": -2.59, "PBEsol on the mesh": -2.98}, "principal_values_in_HSE06_MHz": [-27.7, -17.6, -17.2], "axis_of_b_in_HSE06": "-0.36 0.36 0.86", "quadrupole_coupling_eQVzz/h_MHz": {"HSE06": 8.05, "DD-PBE0": 8.02, "r²SCAN": 7.83, "PBEsol": 8.09, "PBEsol on the mesh": 8.03}, "η_in_HSE06": 0.27}, {"nucleus": "¹⁷O", "count": 2, "place_Å": "1.44 1.44 0.00", "from_the_nearest_atom_with_the_most_spin_Å": 2.03, "neighbours": "1 Pd at 2.03 Å and 2 Sn at 2.05 Å", "spin_on_each_atom": {"HSE06": 0.011, "DD-PBE0": 0.011, "r²SCAN": 0.009, "PBEsol": 0.016, "PBEsol on the mesh": 0.016}, "spin_in_its_sphere_in_HSE06": {"s": 0.002, "p": 0.008}, "isotropic_a_MHz": {"HSE06": -22.0, "DD-PBE0": -21.8, "r²SCAN": -24.5, "PBEsol": -35.3, "PBEsol on the mesh": -29.2}, "core's_part_of_a_in_HSE06_MHz": 1.06, "axial_b_MHz": {"HSE06": -2.37, "DD-PBE0": -2.36, "r²SCAN": -1.93, "PBEsol": -2.25, "PBEsol on the mesh": -2.58}, "principal_values_in_HSE06_MHz": [-26.7, -19.8, -19.5], "axis_of_b_in_HSE06": "0.71 0.71 0.00", "quadrupole_coupling_eQVzz/h_MHz": {"HSE06": 8.15, "DD-PBE0": 8.13, "r²SCAN": 7.94, "PBEsol": 8.12, "PBEsol on the mesh": 8.07}, "η_in_HSE06": 0.32}, {"nucleus": "¹¹⁹Sn", "count": 2, "caution": "Some of these results are doubtful; see the notes after them.", "place_Å": "-2.35 2.35 1.58", "from_the_nearest_atom_with_the_most_spin_Å": 3.68, "neighbours": "6 O at 2.05 to 2.09 Å", "spin_on_each_atom": {"HSE06": 0.001, "DD-PBE0": 0.001, "r²SCAN": 0.001, "PBEsol": 0.002, "PBEsol on the mesh": 0.002}, "isotropic_a_MHz": {"HSE06": -14.5, "DD-PBE0": -14.0, "r²SCAN": -34.8, "PBEsol": -136, "PBEsol on the mesh": -87.4}, "axial_b_MHz": {"HSE06": -1.06, "DD-PBE0": -1.06, "r²SCAN": -1.01, "PBEsol": -0.87, "PBEsol on the mesh": -1.17}, "principal_values_in_HSE06_MHz": [-16.6, -13.8, -13.0], "axis_of_b_in_HSE06": "-0.60 0.60 -0.52", "notes_on_the_results": {"caution": ["Between the one k-point and the mesh, PBEsol differs by over a third in this shell's largest hyperfine coupling, so every method is rough there."]}}], "agreement_between_methods": {"about": "Each is against HSE06. The overlap is 1 − Σ|s − s′|/Σ(|s| + |s′|) over all atoms, and is 1 where their spins are the same. The counts and the mean are over the shells above that have a principal value of 5 MHz or more in HSE06, and the mean is of the changes' sizes, in the principal value whose axis lies nearest to that of HSE06's largest. DD-PBE0 has nearly HSE06's share of exact exchange in this host, so their agreement is little test.", "DD-PBE0": {"overlap_of_the_atoms'_spins": 1.0, "shells_with_the_same_sign_of_a": "8 of 8", "same_strongest_shell": true, "mean_change_in_the_largest_principal_value_percent": 1}, "r²SCAN": {"overlap_of_the_atoms'_spins": 0.98, "shells_with_the_same_sign_of_a": "8 of 8", "same_strongest_shell": true, "mean_change_in_the_largest_principal_value_percent": 36}, "PBEsol": {"overlap_of_the_atoms'_spins": 0.87, "shells_with_the_same_sign_of_a": "8 of 8", "same_strongest_shell": false, "mean_change_in_the_largest_principal_value_percent": 182}}, "host_crystal": {"space_group": "P4_2/mnm", "primitive_cell_Å": ["0.0000 0.0000 3.2007", "4.7596 0.0000 0.0000", "0.0000 4.7596 0.0000"], "supercell_matrix": [[-2, 2, -1], [2, -1, -2], [-2, -2, 1]], "nearest_image_Å": 12.4}, "run_times": ["a rough start in PBEsol or PBEsol+U, an HSE06 relaxation, and the couplings in HSE06 and then in the three other methods, and in PBEsol on a mesh, in VASP (120 atoms): 17,015 s on 16 vCPUs (AMD EPYC)."]}